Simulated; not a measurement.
{"formula": "Y4HfIr5", "space_group": "P4/mmm", "property": "relaxed structure and formation energy", "method": {"name": "r²SCAN", "program": "our DFT code", "known_error": "On alloys and other crystals with few anions or none in our tests, it missed measured formation enthalpies by 0.05 eV per atom and volumes by 1.5% on average. Its competing phases and elements may have used any of our builds. Put on one zero, their energies agreed within 0.13 meV per atom in nine of ten, but about one magnetic run in fifty ended in another state."}, "notes": ["A learned potential took the relaxation's first steps, and DFT finished it. No distortion of lower symmetry was looked for, except any that an order of spins or orbitals brings, so the crystal may be unstable against one.", "The values with spin–orbit coupling rest on a further run, with no atom moved. All the others leave it out. In our tests on six compounds, our DFT code and VASP differed by 0.01 eV per atom on average in the coupling's effect on the formation energy.", "The hull is built from a list of measured and predicted phases of these elements, in the same method. Most of those were relaxed by a learned potential and then loosely by DFT, which in a few left the potential's cell as it was.", "In our tests the cohesive energies of 22 transition metals missed by 0.4 eV per atom on average, and a compound carries its elements' errors in proportion.", "The states at the Fermi level are averaged over about 0.1 eV.", "A label such as Y1 counts that element's sites, in the structure's order.", "The formation energy is relative to hcp Y (ferromagnetic in r²SCAN, unlike the real metal; the moments lower that metal by about 40 meV per Y atom), hcp Hf and fcc Ir.", "Our list of phases has no other structure of this formula, so none was compared."], "values": {"formation_energy_eV_per_atom": -0.898, "energy_above_hull_meV_per_atom": 3, "cohesive_energy_eV_per_atom": 6.74, "band_gap_eV": 0.0, "states_at_fermi_level_per_eV_per_atom": 0.36, "unenhanced_sommerfeld_coefficient_mJ_per_K2_per_mol_of_atoms": 0.84, "density_g_per_cm3": 12.78, "volume_Å3_per_atom": 19.43, "magnetic_order": "none", "formation_energy_with_spin_orbit_eV_per_atom": -0.878, "band_gap_with_spin_orbit_eV": 0.0, "states_at_fermi_level_with_spin_orbit_per_eV_per_atom": 0.38, "dimensions_of_bonding": 3, "is_polar": false, "nearest_neighbours_Å": {"Hf–Ir": 2.8, "Y–Ir": 2.92}, "neighbours": {"Y1": "8 Ir (4 at 2.92 and 4 at 3.05 Å), 5 Y (4 at 3.31 and 1 at 3.58 Å) and 1 Hf at 3.49 Å", "Y2": "8 Ir (4 at 2.95 and 4 at 2.97 Å) and 6 Y (4 at 3.31 and 2 at 3.58 Å)", "Hf": "8 Ir at 2.80 Å, 4 Hf at 3.31 Å and 2 Y at 3.49 Å", "Ir1": "8 Y at 2.95 Å and 4 Ir at 3.31 Å", "Ir2": "4 Hf at 2.80 Å, 4 Y at 3.05 Å and 5 Ir (1 at 3.06 and 4 at 3.31 Å)", "Ir3": "8 Y (4 at 2.92 and 4 at 2.97 Å) and 4 Ir at 3.31 Å"}, "lowest_mixture_of_other_formulas": [{"formula": "Y4Ir3", "space_group": "R-3m", "share_of_atoms": 0.56, "formation_energy_eV_per_atom": -0.859, "structure_is_from": "Alexandria"}, {"formula": "YIr2", "space_group": "Fd-3m", "share_of_atoms": 0.24, "formation_energy_eV_per_atom": -0.872, "structure_is_from": "the Materials Project"}, {"formula": "HfIr", "space_group": "Cmcm", "share_of_atoms": 0.2, "formation_energy_eV_per_atom": -1.053, "structure_is_by_analogy": true}], "energy_above_that_mixture_meV_per_atom": 3}, "structure": {"cell": {"a": 3.312, "c": 17.715}, "sites": [["Y", "2g", 0, 0, 0.1971], ["Y", "2g", 0, 0, 0.399], ["Hf", "1a", 0, 0, 0], ["Ir", "1d", 0.5, 0.5, 0.5], ["Ir", "2h", 0.5, 0.5, 0.0863], ["Ir", "2h", 0.5, 0.5, 0.2959]], "relaxed_in": "r²SCAN", "before_relaxation": {"source": "a calculated one from the Alexandria database", "space_group": "P4/mmm", "cell": {"a": 3.342, "c": 17.681}, "sites": [["Y", "2g", 0, 0, 0.1947], ["Y", "2g", 0, 0, 0.3981], ["Hf", "1a", 0, 0, 0], ["Ir", "1d", 0.5, 0.5, 0.5], ["Ir", "2h", 0.5, 0.5, 0.0861], ["Ir", "2h", 0.5, 0.5, 0.2947]]}}, "notes_on_the_results": {"notes": ["The relaxed crystal is itself among the listed phases, one from Alexandria.", "Weak moments appear on a coarse mesh of k-points, but not on the finest."]}, "run_times": {"relaxation_and_ground_state": ["The learned potential PET-MAD, first guess at the structure, which DFT may not use (10 atoms): 13 s on 4 vCPUs (AMD EPYC).", "Our DFT code, r²SCAN single point, 11 runs: from 9 s (10 atoms, 162 k-points, light settings) to 56 s (20 atoms, 81 k-points, spin-polarised, light settings) on 4 vCPUs (AMD EPYC), summing to 4.0 min.", "Our DFT code, r²SCAN single point, 5 runs (spin-polarised): from 14 s (20 atoms, 100 k-points, light settings) to 28 s (20 atoms, 98 k-points, light settings) on 16 vCPUs (AMD EPYC), summing to 1.8 min.", "Our DFT code, r²SCAN relaxation, 3 runs (10 atoms): from 11 s (484 k-points, 4 steps) to 29 s (256 k-points, spin-polarised, 5 steps) on 16 vCPUs (AMD EPYC), summing to 65 s.", "Our DFT code, r²SCAN single point with band energies (10 atoms, 288 k-points, bands at 141 k-points): 10 s on 16 vCPUs (AMD EPYC).", "Our DFT code, r²SCAN single point with density of states (10 atoms, 98 k-points, 784-point k-mesh for the density of states): 22 s on 4 vCPUs (AMD EPYC).", "Our DFT code, r²SCAN+SOC single point with density of states (10 atoms, 98 k-points, 784-point k-mesh for the density of states): 21 s on 16 vCPUs (AMD EPYC).", "Together these used 73 vCPU-minutes."]}}